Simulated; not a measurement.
{"formula": "ZrO2", "space_group": "Pca2_1", "property": "point defect", "of": {"defect": "interstitial Mo"}, "method": {"name": "HSE06 supercell at one k-point, with the atoms relaxed from where r²SCAN left them after a search in PBEsol, and corrected for its size", "program": "VASP 6.6.1, with our DFT code for the band gap and the permittivities, and pydefect 0.10.1 for the correction", "known_error": "Twelve levels of V to Ni in five semiconductors, none an oxide or halide, lay 0.2 eV too near the valence band on average and up to 0.75; those tests had no relaxation in the hybrid and no 4d or 5d guest. This method failed a later check on impurities of many sorts, though it would have passed without the cases in Ge. It missed 11 of 52 measured levels, and we allowed at most a fifth. With each missed one put at a band edge, it was off by 17% of the gap on average, and a guess of mid-gap by 24%. That leaves out 54 more, which it hadn't settled or hadn't been run for. Of the 33 in hosts other than Ge it missed 2, and was off by 9%, against that guess's 24%."}, "notes": ["Charges from +6 to 0 were calculated, in a supercell of 96 atoms whose images lie 10.6 Å apart. There, at one mean-value k-point, away from Γ, VASP relaxed 39 defect structures with PBEsol, and then, with r²SCAN, the best at each charge that the defect held. A relaxation stops, often at its first step in the second functional, once it is predicted to gain under 4 meV more in the first or 8 meV in the second, and that gain is counted. One that runs out of steps may have up to 50 meV left. The size correction (after Kumagai and Oba) uses a static permittivity of 22 to 28 by axis.", "Each charge's spin was chosen at a k-point that splits degenerate levels, and in PBEsol unless another came close there, so a higher one may be the true one. Only its likeliest places were calculated, so a lower one may have been missed. Only the nearest neighbours are listed, so longer bonds may be left out.", "The remaining notes are on the crystal's structure and ground state.", "The gap in r²SCAN is typically 20 to 30% too narrow, by our tests."], "caution": "Some of these results are doubtful; see the notes after them.", "structure": {"cell": {"a": 5.287, "b": 5.073, "c": 5.098}, "sites": [["Zr", "4a", 0.0306, 0.2336, 0], ["O", "4a", 0.1342, 0.4323, 0.3582], ["O", "4a", 0.2294, 0.9637, 0.7512]], "relaxed_in": "r²SCAN", "starting_structure": "a calculated one from the Materials Project"}, "values": {"stable_charges": null, "transition_levels": null}, "ground_state": {"method": "r²SCAN", "program": "our DFT code", "energy_above_hull_meV_per_atom": 17, "magnetic_order": "none"}, "notes_on_the_results": {"notes": ["The defect's levels aren't settled, since at a charge of +6 the whole cell rearranged. Started from the same rearrangement, the perfect supercell gains nothing that matters in PBEsol, so the rearrangement is the defect's own, and reaches too far for this cell. The study goes on without counting those runs of the defect, so none of the numbers below is settled.", "VASP then relaxed the perfect cell and eight of the defect's structures in HSE06, on the same lattice. The perfect cell's atoms moved by up to 0.02 Å, which gained 0.04 eV, and the defect's structures were given the same moves beforehand. The valence-band top is the perfect cell's highest level, moved by r²SCAN's step from its k-point to the true top. The gap of 5.51 eV is HSE06's by our DFT code on r²SCAN's structure, plus the 0.01 eV by which relaxing widened it at the cell's k-point.", "As the Fermi level rises through the gap, the defect's charge goes from +6 to +5, then +4, then +2, then +1, then 0. (+6/+5) lies 0.46 eV above the valence-band top and 5.04 eV below the conduction-band bottom. (+5/+4) lies 2.05 eV above the valence-band top and 3.46 eV below the conduction-band bottom. (+4/+2) lies 2.74 eV above the valence-band top and 2.77 eV below the conduction-band bottom. It takes more than one electron at once (negative U), and there the charge +3 lies 0.12 eV higher. (+2/+1) lies 3.33 eV above the valence-band top and 2.17 eV below the conduction-band bottom. (+1/0) lies 4.07 eV above the valence-band top and 1.43 eV below the conduction-band bottom.", "Counting from the valence-band top, the study from r²SCAN's energies, in HSE06's gap of 5.50 eV on r²SCAN's structure, has (+6/+5) at 0.74 eV; (+5/+4) at 2.31 eV; (+4/+2) at 2.58 eV; (+2/+1) at 3.34 eV; (+1/0) at 4.00 eV.", "At a charge of +4, with two unpaired electrons and 80% of the atoms' spin on one Mo, it has 6 O at 1.93 to 2.04 Å, and 2 O atoms have moved 0.6 to 0.7 Å off their sites. At a charge of +5, with one unpaired electron and 73% of the atoms' spin on one Mo, it has 6 O at 1.84 to 2.00 Å, and 3 O atoms have moved 0.7 to 0.9 Å off their sites. At a charge of +2, it has 7 O at 2.03 to 2.36 Å. At a charge of +6, it has 7 O at 1.83 to 2.07 Å, and one O atom has moved 0.9 Å towards it. At a charge of +1, with one unpaired electron and 82% of the atoms' spin on one Mo, it has 6 O at 2.07 to 2.24 Å.", "The defect's own relaxation in HSE06 gained 0.06 eV at +6, 0.05 eV at +5, 0.15 eV at +4, 0.03 eV at +3, 0.02 eV at +2, 0.04 eV at +1 and 0.05 eV at 0.", "At a charge of +3 the defect can capture a hole from the valence-band top, which frees 2.85 eV. Its luminescence isn't settled, since its levels aren't, so these numbers are only for information. The atoms then move, by 7.8 amu^½ Å in mass-weighted distance, and give 1.32 eV to phonons, so the emission peaks at 1.54 eV. Of that relaxation, 0.49 eV is the correction for the cell's size, mostly for the ions' polarisation beyond it. The motion and its forces are only those within the cell. By the forces that set off that motion, the phonons' mean energy is 57 meV, and so the Huang–Rhys factor is 23. That makes the band 0.65 eV wide at half its height in the cold, and 0.72 eV at 300 K. The two states' parabolas cross 0.45 eV up, which is the classical barrier to capture without light. Any error in HSE06's gap passes into these energies. This capture is at the level (+4/+3), 2.85 eV above the valence-band top and 2.65 eV below the conduction-band bottom. That isn't among the levels above, since the state at a charge of +3 misses being stable by 0.12 eV where it comes nearest. In that state, with one unpaired electron and 77% of the atoms' spin on one Mo, it has 6 O at 1.90 to 2.17 Å.", "At a charge of +6 at least one starting structure didn't settle, or rearranged the whole cell, and is left out. Where Mo has a partly filled d or f shell, its levels are less sure, since its starting structures and spins come from semilocal functionals, and a hybrid too can misplace such a shell. No run was made at a negative charge, since the search stops where PBEsol shows no level of the defect's own for more electrons, so such a state isn't ruled out. At a charge of +6 the correction for the cell's size is 3.6 eV. It takes the charge as a point, and hasn't been tested here at so high a charge, so what rests on that state is less sure than usual.", "These further numbers aren't settled. Another state at a charge of +6 isn't counted, since the whole cell rearranged before the hybrid's own relaxation. If it is counted, then by HSE06's own states, at +6, +5, +4, +3, +2, +1 and 0, (+6/+4) lies 2.57 eV above the valence-band top.", "No functional gave this defect settled charges or levels, so there are none to compare. The defect wasn't calculated in DD-RSH-CAM.", "Across a series of dopants between the atoms in this crystal, r²SCAN and HSE06 agree on the trend of the levels that both give as values. Among 10 dopants, 40 pairs of those levels have the same charges and lie at least 5% of the gap apart in some functional, and both put 40 of these pairs in the same order. That leaves out any level that one of them doesn't settle, on which they may agree less. On whether a dopant can turn positive, negative, both or neither anywhere in the gap, they agree for 10 of the 10 whose stable charges both give. DD-RSH-CAM has too few of those levels to be compared.", "The remaining notes are on the crystal's structure and ground state.", "The crystal lies 17 meV per atom above another structure of this formula, a measured one (COD 2300296) in space group P2_1/c."]}, "run_times": {"this_property": ["Our DFT code, r²SCAN single point (12 atoms, 72 k-points): 4 s on 4 vCPUs (AMD EPYC).", "Our DFT code, HSE06 single point with band energies (12 atoms, 36 k-points, bands at 8 k-points): 55 s on 16 vCPUs (Intel Xeon).", "Our DFT code, r²SCAN single point with band energies (12 atoms, 128 k-points, bands at 4 k-points): 6 s on 4 vCPUs (AMD EPYC).", "Our DFT code, r²SCAN DFPT Γ-point phonons, permittivity and Born charges with their ground state (12 atoms, 72 k-points, further k-points of its own for the field's response): 13 s on 16 vCPUs (AMD EPYC).", "pydefect, finite-size charge corrections, 52 runs: 2 to 3 s each on 4 vCPUs, summing to 2.1 min.", "Its runs, timed or not, include those on the perfect crystal, and the semilocal search for the defect's structures."]}}